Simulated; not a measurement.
{"material": "amorphous SiO₂/largely crystalline HfO₂ with an oxide layer of 50% Hg and 50% Ta", "family": "dipole layers between amorphous silica and largely crystalline hafnia", "design": {"dopant": "Hg", "codopant": "Ta", "share": 50}, "added_cations_1e14_per_cm2": {"Hg": 3.63, "Ta": 3.63}, "method": "Learned potentials made this structure. NEP89 quenched the two films, and PET-MAD relaxed them, and then, with every mass set to 25 u, melted the middle of the stack at 5000 K, held it at 3200 K for 4.5 ps, cooled it to 1400 K in 9 ps and then to 100 K, and relaxed it. r²SCAN at 500 eV (PAW, Γ point, dipole correction) then relaxed it for up to 12 steps, towards 0.12 eV/Å. Atoms tagged 0 stayed where the potentials put them, and those tagged 2 moved as one body. The undoped stacks' and crystalline oxides' values were calculated beforehand in the DFT code, with the same PAW files. A threshold shift is the vacuum step of a blank, which is the same stack with a layer of HfO₂, less this stack's.", "check_against_measurements": "This method missed its check: for six elements, differences between mean shifts were 0.32 V off, where 0.25 was allowed and predicting no change gives 0.44. That supports a large change's direction, and not its size. The other quantities are unchecked. No measured shift was compared for Hg.", "limits": "There is no silicon channel, gate metal or fixed charge, and the layer was put at the interface by hand. The potentials have no explicit long-range electrostatics. PET-MAD's energies favour large dipoles more than r²SCAN's do, so it probably exaggerates differences between layers. The slab's free faces can set its gap. The melt's height is fixed by an assumed volume for each oxide, which the added thickness mostly repeats.", "note": "This is one small glass. Its step scatters from glass to glass by 0.6 to 1.2 V, depending on the layer, so only the mean of many is a prediction. A state's shares are as the DFT code divides it among the atoms, and another division would give other shares.", "zero_of_the_shifts": "The blank only adds HfO₂ to HfO₂, which should shift nothing, yet its vacuum step lies 0.26 ± 0.05 V from that of the stack with no layer, for an unknown cause. So the zero of these shifts is unsure by about that much, and those from the blank were mostly more negative than the measured ones.", "r2SCAN": {"vacuum_step_hafnia_less_silica_eV": -1.451, "slab_gap_eV": 2.74, "highest_filled_state_shares": {"Si": 0.0, "O": 0.85, "Hf": 0.01, "Ta": 0.0, "Hg": 0.14}, "lowest_empty_state_shares": {"Si": 0.0, "O": 0.49, "Hf": 0.06, "Ta": 0.08, "Hg": 0.36}, "threshold_shift_V": 0.184, "largest_force_left_eV_per_angstrom": 1.047, "dopants": {"Hg": {"effective_coordination_number": 3.31, "oxygen_bond_angstrom": 2.149, "share_of_its_oxygens_on_Si": 0.08, "share_of_its_oxygens_on_Hf": 0.62}, "Ta": {"effective_coordination_number": 5.15, "oxygen_bond_angstrom": 1.95, "share_of_its_oxygens_on_Si": 0.2, "share_of_its_oxygens_on_Hf": 0.65}}, "Si_O_Si_bridges": 45, "oxygens_on_one_Si": 6, "O_O_bonds": 0}, "structure_from_the_learned_potentials": {"cell_angstrom": [10.5, 10.5, 30.0], "elements": "Si O Si O O O O O O Si O O Si O O O Si O O O Si O O O Si O O O O O Si O Si Si Si Si Si Si O O O O O Si Si O O O Si O O Si O Si Si O O Si O Si O O O O Si O O O O O Si O O O O Hf O O O O Hf O O Hf O Hf Hf O O O O O Hf O Hf O Hf O Hf Hf Hf O Hf O Hf O Hf O Hf O O Hf O O Hf O Hf O O O O O O Hf Hf Hf Hf O O O O Hf O O O O O O O O O Hf O O Ta O O O O O O Hg O O Hg O O Hg Ta Hg O O O O Ta Ta", "tags": "1101011001111011100000001111101011110001110010010010100110011011100100011222211212221212111121121112121222112221121122111211122112222222111122121111111111111111111111", "positions_angstrom": [[8.388, 2.836, 12.05], [7.443, 2.279, 13.231], [9.562, 9.841, 6.782], [10.367, 8.849, 12.492], [8.583, 8.67, 6.174], [1.216, 8.571, 10.165], [1.979, 1.725, 12.293], [3.155, 3.699, 8.338], [9.185, 4.072, 6.078], [0.946, 2.644, 13.133], [2.797, 0.154, 10.278], [1.056, 2.058, 14.624], [7.779, 8.066, 9.988], [2.905, 9.26, 8.07], [3.719, 8.014, 10.292], [5.752, 3.659, 10.014], [2.679, 9.119, 9.688], [1.441, 1.63, 7.773], [7.373, 2.01, 6.257], [2.531, 6.176, 7.787], [7.741, 3.559, 6.708], [5.068, 5.57, 8.067], [2.299, 7.861, 5.847], [6.284, 1.317, 8.528], [1.658, 1.199, 10.801], [1.447, 2.63, 10.041], [8.685, 6.861, 12.96], [4.595, 3.478, 12.225], [5.691, 0.285, 12.522], [8.574, 0.166, 7.799], [6.03, 9.189, 12.382], [7.752, 3.458, 8.364], [4.053, 7.162, 11.668], [6.86, 2.62, 9.433], [8.912, 5.884, 11.673], [4.849, 4.528, 11.065], [7.122, 0.737, 7.272], [2.515, 6.272, 6.17], [0.587, 4.054, 7.793], [2.666, 6.506, 12.282], [5.262, 6.028, 11.614], [3.55, 5.167, 10.222], [2.121, 0.061, 5.869], [1.067, 1.28, 6.204], [9.886, 7.749, 13.597], [4.037, 5.784, 5.693], [10.129, 0.573, 5.87], [0.251, 0.384, 10.82], [3.575, 5.255, 8.622], [0.416, 9.106, 7.294], [0.054, 5.798, 11.467], [7.108, 8.424, 6.873], [0.626, 6.694, 13.844], [5.492, 5.781, 6.507], [1.964, 9.177, 6.744], [6.638, 8.693, 10.949], [4.7, 8.279, 12.661], [1.657, 3.068, 8.509], [7.347, 8.009, 8.433], [1.237, 5.8, 12.607], [9.108, 8.969, 10.153], [6.373, 9.893, 6.714], [8.179, 6.544, 10.398], [1.402, 4.242, 13.086], [10.471, 9.296, 10.924], [0.985, 2.749, 5.495], [1.237, 5.369, 5.622], [7.868, 2.183, 10.645], [6.233, 7.219, 6.241], [6.572, 4.59, 6.181], [0.334, 4.105, 6.192], [7.121, 9.237, 13.604], [8.809, 0.756, 14.737], [2.292, 8.21, 22.684], [0.529, 3.277, 24.5], [4.04, 7.096, 22.971], [5.786, 5.69, 22.485], [0.355, 9.568, 20.232], [4.073, 4.413, 20.665], [7.545, 0.47, 24.436], [5.77, 0.173, 20.326], [4.036, 3.281, 24.498], [0.535, 0.468, 24.442], [4.034, 1.846, 22.973], [5.428, 9.382, 18.516], [0.54, 7.094, 22.978], [9.333, 5.62, 20.426], [7.532, 3.28, 24.495], [7.586, 4.318, 20.706], [8.743, 9.405, 17.966], [4.044, 6.908, 20.901], [5.836, 4.035, 18.839], [9.283, 4.429, 24.073], [5.458, 1.45, 15.112], [5.812, 5.457, 20.402], [2.279, 0.433, 22.488], [9.261, 0.22, 20.358], [0.59, 6.723, 20.877], [7.511, 2.897, 19.293], [2.282, 4.428, 24.073], [2.137, 0.064, 20.305], [5.784, 2.961, 22.678], [2.0, 1.438, 16.45], [4.033, 5.72, 24.439], [0.53, 1.843, 22.971], [4.047, 8.529, 24.499], [7.447, 8.015, 18.869], [7.583, 6.969, 17.025], [5.786, 4.43, 24.067], [7.54, 8.529, 24.497], [5.791, 8.213, 22.676], [5.086, 0.429, 16.855], [2.762, 6.636, 18.785], [9.284, 5.689, 22.492], [2.24, 5.428, 20.346], [9.188, 1.707, 18.96], [9.294, 9.682, 24.068], [9.294, 8.211, 22.684], [6.03, 1.451, 18.734], [0.368, 4.303, 20.346], [7.52, 9.568, 20.296], [0.545, 8.526, 24.505], [3.322, 10.414, 16.173], [4.132, 2.924, 19.148], [0.55, 2.742, 19.045], [7.536, 1.845, 22.967], [5.793, 9.678, 24.068], [7.499, 6.881, 20.749], [4.04, 1.554, 20.66], [5.788, 0.437, 22.485], [7.532, 5.722, 24.445], [7.54, 7.096, 22.972], [4.037, 0.47, 24.441], [2.282, 2.957, 22.688], [9.289, 0.436, 22.481], [2.277, 5.685, 22.489], [3.91, 1.982, 17.404], [0.522, 2.865, 17.086], [4.05, 9.496, 20.675], [1.858, 1.214, 18.67], [0.534, 5.718, 24.45], [2.292, 9.679, 24.073], [7.447, 1.581, 20.87], [9.283, 2.964, 22.679], [9.063, 9.885, 16.125], [5.647, 6.912, 18.937], [8.744, 4.683, 15.594], [2.543, 9.176, 18.765], [0.258, 6.4, 16.834], [0.542, 1.533, 20.849], [9.941, 2.562, 12.499], [1.68, 5.053, 16.216], [9.248, 6.956, 18.906], [9.488, 8.395, 15.032], [3.922, 3.558, 14.072], [2.353, 3.856, 18.941], [0.245, 0.086, 16.496], [9.334, 2.71, 15.393], [6.817, 0.659, 14.105], [0.688, 8.121, 18.336], [8.253, 4.445, 11.929], [2.975, 3.566, 15.838], [8.85, 4.398, 18.472], [7.017, 10.27, 16.078], [8.958, 5.75, 17.073], [4.022, 8.044, 19.318]]}, "structure_after_r2SCAN": {"cell_angstrom": [10.5, 10.5, 30.0], "elements": "Si O Si O O O O O O Si O O Si O O O Si O O O Si O O O Si O O O O O Si O Si Si Si Si Si Si O O O O O Si Si O O O Si O O Si O Si Si O O Si O Si O O O O Si O O O O O Si O O O O Hf O O O O Hf O O Hf O Hf Hf O O O O O Hf O Hf O Hf O Hf Hf Hf O Hf O Hf O Hf O Hf O O Hf O O Hf O Hf O O O O O O Hf Hf Hf Hf O O O O Hf O O O O O O O O O Hf O O Ta O O O O O O Hg O O Hg O O Hg Ta Hg O O O O Ta Ta", "tags": "1101011001111011100000001111101011110001110010010010100110011011100100011222211212221212111121121112121222112221121122111211122112222222111122121111111111111111111111", "positions_angstrom": [[8.481, 2.884, 11.99], [7.454, 2.426, 13.156], [9.562, 9.841, 6.782], [10.341, 8.944, 12.482], [8.583, 8.67, 6.174], [1.271, 8.63, 10.205], [2.054, 1.818, 12.271], [3.155, 3.699, 8.338], [9.185, 4.072, 6.078], [1.047, 2.741, 13.13], [2.823, 0.232, 10.248], [1.192, 2.16, 14.604], [7.865, 8.095, 9.948], [2.905, 9.26, 8.07], [3.783, 8.113, 10.305], [5.756, 3.6, 10.109], [2.718, 9.184, 9.692], [1.441, 1.63, 7.773], [7.373, 2.01, 6.257], [2.531, 6.176, 7.787], [7.741, 3.559, 6.708], [5.068, 5.57, 8.067], [2.299, 7.861, 5.847], [6.284, 1.317, 8.528], [1.689, 1.262, 10.807], [1.42, 2.676, 10.039], [8.727, 6.881, 12.851], [4.537, 3.725, 12.388], [5.666, 0.333, 12.347], [8.574, 0.166, 7.799], [6.116, 9.246, 12.334], [7.752, 3.458, 8.364], [4.135, 7.243, 11.657], [6.878, 2.612, 9.446], [9.033, 5.925, 11.573], [4.86, 4.576, 11.087], [7.122, 0.737, 7.272], [2.515, 6.272, 6.17], [0.587, 4.054, 7.793], [2.752, 6.589, 12.292], [5.328, 6.105, 11.502], [3.551, 5.165, 10.222], [2.121, 0.061, 5.869], [1.067, 1.28, 6.204], [9.861, 7.81, 13.545], [4.037, 5.784, 5.693], [10.129, 0.573, 5.87], [0.286, 0.448, 10.84], [3.575, 5.255, 8.622], [0.416, 9.106, 7.294], [0.177, 5.879, 11.412], [7.108, 8.424, 6.873], [0.652, 6.812, 13.797], [5.492, 5.781, 6.507], [1.964, 9.177, 6.744], [6.744, 8.696, 10.945], [4.821, 8.313, 12.676], [1.657, 3.068, 8.509], [7.347, 8.009, 8.433], [1.313, 5.898, 12.597], [9.176, 9.023, 10.09], [6.373, 9.893, 6.714], [8.318, 6.576, 10.292], [1.459, 4.346, 13.108], [10.504, 9.363, 10.914], [0.985, 2.749, 5.495], [1.237, 5.369, 5.622], [7.953, 2.174, 10.615], [6.233, 7.219, 6.241], [6.572, 4.59, 6.181], [0.334, 4.105, 6.192], [7.181, 9.446, 13.553], [8.497, 0.91, 14.844], [1.642, 8.358, 22.327], [-0.121, 3.425, 24.142], [3.391, 7.244, 22.614], [5.137, 5.838, 22.128], [-0.255, 9.745, 19.877], [3.396, 4.562, 20.27], [6.895, 0.618, 24.079], [5.151, 0.363, 19.984], [3.387, 3.429, 24.14], [-0.114, 0.616, 24.085], [3.385, 1.994, 22.616], [4.865, 9.546, 18.23], [-0.109, 7.242, 22.62], [8.659, 5.773, 20.061], [6.883, 3.427, 24.138], [6.938, 4.469, 20.353], [8.139, 9.706, 17.835], [3.404, 7.067, 20.539], [5.17, 4.156, 18.508], [8.634, 4.577, 23.715], [5.206, 1.7, 14.872], [5.143, 5.584, 20.034], [1.63, 0.581, 22.13], [8.607, 0.362, 19.929], [-0.058, 6.884, 20.518], [6.868, 3.081, 18.917], [1.633, 4.576, 23.715], [1.535, 0.197, 20.016], [5.135, 3.109, 22.32], [1.481, 1.128, 16.292], [3.384, 5.868, 24.082], [-0.119, 1.991, 22.613], [3.397, 8.677, 24.142], [6.801, 8.2, 18.579], [7.137, 7.411, 16.628], [5.136, 4.578, 23.709], [6.891, 8.677, 24.14], [5.142, 8.361, 22.319], [4.639, 0.617, 16.514], [2.117, 6.847, 18.456], [8.634, 5.837, 22.134], [1.582, 5.6, 19.992], [8.576, 1.937, 18.605], [8.644, 9.83, 23.711], [8.645, 8.359, 22.327], [5.436, 1.594, 18.332], [-0.316, 4.467, 19.946], [6.875, 9.711, 20.04], [-0.104, 8.674, 24.148], [2.974, 10.326, 15.887], [3.429, 3.082, 18.685], [-0.032, 2.864, 18.732], [6.886, 1.993, 22.609], [5.144, 9.826, 23.71], [6.835, 7.027, 20.4], [3.459, 1.74, 20.284], [5.138, 0.584, 22.128], [6.882, 5.87, 24.087], [6.891, 7.244, 22.614], [3.388, 0.618, 24.084], [1.632, 3.105, 22.33], [8.64, 0.584, 22.124], [1.627, 5.833, 22.132], [3.288, 2.13, 16.907], [0.075, 2.774, 16.765], [3.446, 9.642, 20.364], [1.441, 1.446, 18.456], [-0.115, 5.866, 24.092], [1.642, 9.827, 23.716], [6.804, 1.742, 20.494], [8.633, 3.112, 22.322], [8.538, 9.859, 15.935], [5.018, 7.058, 18.566], [8.023, 4.924, 15.223], [1.957, 9.378, 18.422], [-0.27, 6.308, 16.661], [-0.084, 1.687, 20.487], [10.0, 2.61, 12.556], [1.644, 5.576, 16.209], [8.605, 7.149, 18.586], [9.302, 8.384, 14.945], [4.054, 4.272, 14.251], [1.68, 4.078, 18.563], [-0.202, -0.113, 16.456], [9.06, 3.071, 15.296], [6.615, 0.877, 13.96], [0.064, 8.248, 18.042], [8.394, 4.478, 11.786], [3.447, 4.845, 16.067], [8.093, 4.642, 18.054], [6.531, 10.357, 15.847], [8.359, 5.987, 16.68], [3.424, 8.232, 18.978]]}, "run_times": ["melt and quench of 2 cells with the learned potential PET-MAD, 64 runs (166 atoms): 2,967 to 5,848 s each on 4 vCPUs (AMD EPYC, Intel Xeon).", "r²SCAN relaxation, 120 runs (166 atoms): 178 to 1,209 s each on 16 vCPUs (AMD EPYC, Intel Xeon).", "HSE06 single point, 3 runs (166 atoms): 631 to 930 s each on 16 vCPUs (AMD EPYC, Intel Xeon)."]}